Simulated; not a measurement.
{"formula": "Ce2PdIn8", "space_group": "P4/mmm", "property": "magnetic ground state among collinear orders", "method": {"name": "r²SCAN", "program": "dft", "known_error": "On compounds of Ce, Yb and the actinides in our tests, it told rightly whether a magnet has a net moment or is an antiferromagnet in 29 of 41, and gave moments to 30 of 43 that have no magnetic order."}, "notes": ["The moments are spins alone, and a site's is that within a sphere whose radius is about 0.4 of its atom's shortest bond.", "r²SCAN leaves the 4f electron of trivalent Ce at the Fermi level, which can make an insulator a metal. A partly filled 4f shell has several states in r²SCAN, and a calculation can end in one that is up to 0.1 eV per atom above the lowest.", "r²SCAN can give a metal moments that are too large, or that the real one lacks, and can choose the wrong order.", "The moment on Ce is the spin alone, without the orbital moment, which opposes the spin and is usually larger."], "caution": "Some of these results are doubtful; see the notes after them.", "structure": {"cell": {"a": 4.729, "c": 12.185}, "sites": [["Ce", "2g", 0, 0, 0.3092], ["Pd", "1a", 0, 0, 0], ["In", "2e", 0, 0.5, 0.5], ["In", "2h", 0.5, 0.5, 0.3065], ["In", "4i", 0, 0.5, 0.1231]], "relaxed_in": "r²SCAN", "starting_structure": "a calculated one from the Materials Project"}, "values": {"magnetic_order": "antiferromagnetic", "kind_of_order_is_decided_in_this_method": true, "net_moment_μB_per_formula_unit": 0.0, "site_moments_μB": {"Ce": [0.97, -0.97]}, "list_of_orders": [{"order": "spins opposed in none of the Ce–Ce pairs at 4.68 Å, all at 4.72 Å and all at 7.55 Å", "energy_meV_per_magnetic_atom": -10.6}, {"order": "the ground state's order (spins opposed in all of the Ce–Ce pairs at 4.68 Å, all at 4.72 Å and none at 7.55 Å)", "energy_meV_per_magnetic_atom": -9.0}, {"order": "spins opposed in none of the Ce–Ce pairs at 4.68 Å, all at 4.72 Å and none at 7.55 Å", "energy_meV_per_magnetic_atom": -8.9}, {"order": "spins opposed in none of the Ce–Ce pairs at 4.68 Å, half at 4.72 Å and all at 7.55 Å", "energy_meV_per_magnetic_atom": -6.2}, {"order": "parallel spins", "energy_meV_per_magnetic_atom": 0}]}, "measured": ["Measurements find no magnetic order, down to 0.35 K, by heat capacity and resistivity, on a polycrystal (Kaczorowski et al., arXiv:1001.4607, 2010)."], "ground_state": {"method": "r²SCAN", "program": "dft", "energy_above_hull_meV_per_atom": 0}, "notes_on_the_results": {"notes": ["By their coarse meshes of k-points, the list's energies can be several meV off.", "Spins are opposed in all of the Ce–Ce pairs at 4.65 Å and in all at 4.73 Å. The spins form (111) layers 1.2 to 2.0 Å apart, two up and two down.", "This is the lowest state found from 13 collinear starts. The list's distances and energies, per Ce, are from rougher runs with fewer k-points, on the structure relaxed from parallel spins. With the two compared states relaxed and with the full k-points, this state lies 11.4 meV per Ce below parallel spins. The order that is lowest in the list ends 0.3 meV per Ce above this one. The list leaves out further states, from −4.6 up."]}}